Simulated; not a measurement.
{"subject": "InGaZnO₄ with Al on 25% of the Ga sites (3.1×10²¹ cm⁻³)", "series": ["Dopants on 25% of the Ga sites of InGaZnO₄ (3.1×10²¹ cm⁻³)", "Al on Ga in InGaZnO₄"], "host": {"name": "InGaZnO₄", "space_group": "R3m", "conventional_vectors_ang": {"a": [-1.655, 2.867, 0.0], "b": [3.311, 0.0, 0.0], "c": [0.0, 0.0, -25.765]}, "about": "Its lattice was relaxed beforehand in our DFT code, with r²SCAN. It's a crystal with its Ga and Zn in separate layers. Real IGZO has those mixed, and in transistors is mostly amorphous.", "conduction_edge_at": "Γ", "valence_edge_at": "0.33 of the way from Γ to Z"}, "cell": {"about": "One neutral dopant in a periodic cell with the undoped lattice, so the dopants form an ordered array, all of them substitutional, with no pairs, clusters or compensating defects. It doesn't show whether so much can be dissolved, or how much of it would be active in a real sample. In particular, one neutral dopant can't form a negative DX centre by taking another's electron.", "formula": "Zn4In4Ga3O16Al", "nearest_dopants_apart_ang": 6.6, "vectors_ang": [[-3.311, 5.734, 0.0], [6.621, 0.0, 0.0], [0.0, -3.823, -8.588]]}, "structure": {"method": "r²SCAN in VASP 6.6.1 (our patched build), on a k-mesh of 4×4×4, shifted off Γ, with our own optimiser. PBEsol first relaxed 6 starts with no symmetry in a cell of 63 atoms: the dopant on its site, with its neighbours moved out or in, with a bond broken in either of two ways, and shaken. r²SCAN then relaxed the lowest few there, each with the symmetry that it nearly had, and the best once more with no symmetry and a bond stretched. The lowest, and up to three others that might be lower at this concentration, were then relaxed in this cell. A form with less symmetry is taken only if it's lower by about 0.03 eV. In r²SCAN, a dopant whose valence differs from the replaced atom's began with a moment, and unless one is given lost it, or was lower without it. A hybrid's own relaxation, which wasn't run, might trap a carrier that this leaves free.", "site": "Ga site, beside 5 O", "point_group": "3m", "keeps_the_site's_symmetry": true, "dopant's_move_ang": 0.01, "bonds_ang": ["O 1.850", "O 1.850", "O 1.850", "O 1.902", "O 1.914"], "the_replaced_atom's_bonds_ang": ["O 1.911", "O 1.911", "O 1.911", "O 1.954", "O 1.971"], "atoms_near_the_dopant_ang": ["Al 0.000 0.000 0.000", "O -1.602 0.925 -0.016", "O 1.602 0.925 -0.016", "O 0.000 -1.850 -0.016", "O 0.000 0.000 1.902", "O 0.000 0.000 -1.914", "Zn -1.640 0.947 -2.538", "Zn 1.640 0.947 -2.538", "Zn 0.000 -1.894 -2.538"]}, "lattice_strain": {"method": "r²SCAN in VASP 6.6.1 (our patched build): the doped cell's stress, less the undoped cell's and corrected for the plane waves' cutoff and the forces left on its atoms, over the host's stiffness. This is the strain that would free the cell, to first order, averaged over the dopant's orientations. It includes the free carriers' own effect. The bands below are at the undoped lattice, and the gap's further change is the undoped host's under this strain, in r²SCAN.", "known_error": "Against measured lattices, for 17 dopants in Si, Ge, diamond, GaAs, GaSb and two oxides, the median error in the strain over the dopants' density was 0.25 Å³, or 9%, with every sign right, which passed our check. In those oxides, Nb's in SrTiO₃ was 1% too large, and Sn's in In₂O₃ 37% too small. It has no layered host.", "mean_linear_strain_percent": -0.368, "by_axis_percent": {"across c": -0.467, "along c": -0.17}, "linear_strain_over_the_dopants'_density_ang3": -1.2, "gap's_further_change_eV": 0.038}, "bands": {"method": "Each method is a self-consistent run in VASP 6.6.1 (our patched build) on the structure above, with a Gaussian smearing of 0.08 eV and no spin–orbit coupling. Our own script unfolds its orbitals by projecting them on the host's Bloch states. A doped cell's band edge is where most of the weight of the host's edge state has gone, so the dopant's own states may lie in the gap beyond it. Where the dopant splits degenerate states, an edge or valley is the mean of those that fold onto one k-point of the cell. Changes are from the same cell with no dopant, and an edge's own shift is against the mean potential at the cores of the host's atoms beyond the dopant's neighbours. A share on an atom is that of the weight within all the atoms' spheres. Carriers count as free where over half of their orbital (or 35%, if that gives a whole number of them) lies on the host's few states nearest the edge, or nearly all on its nearest dozen, and the edge itself holds some. Two filled orbitals that share one such state evenly count as one. The plane waves reach 430 eV, with the PAW files Al_GW, Ga_d_GW, In_d_GW, O_GW and Zn_GW. The array folds host states near the conduction edge onto each other, and the dopant's self-consistent potential mixes them. The scattering potential is the root-mean-square matrix element between those that first become nearly level, about 2.69 eV from the edge and 1.12 Å⁻¹ apart, times the cell's volume. Where a second band is nearly level at the same wavevector, the mean includes the element with it too, which may be zero by symmetry. In the Born approximation the rate of scattering between them goes as its square. It isn't a mobility, and says nothing of scattering between other states. It's left out where the dopant mixes them strongly with further levels.", "known_error": "For 11 isovalent dopants in tetrahedral hosts and In₂O₃, HSE06's change of gap, with the lattice free, always had the measured sign, and a median error of 0.02 eV, or 18% (15 to 34% in the meta-GGAs). It missed our check on the differences between one host's dopants. In our tests on F in ZnO and Al in Si, a cutoff of 620 eV with finer grids moved the meta-GGAs' change of gap, Fermi level and mass by at most 1%. For Al in 54 atoms of Si, a finer k-mesh moved HSE06's by 3%, 1% and under 1%. The array's shape matters. For 147 dopants in two shapes of cell, scaled to one concentration, r²SCAN's change of gap differed by a median of 0.012 eV (28% of it), and for one in ten by over 0.04 eV, or more than its own size. ", "HSE06, a screened hybrid": {"k_mesh": "3×3×3, through Γ", "spin": "It was run without spin.", "outcome": "It gives no free carriers.", "undoped_gap_eV": 2.996, "gap_change_eV": 0.125, "conduction_edge": {"shift_eV": 0.118, "weight_kept_percent": 99, "on_the_dopant_percent": 2.4}, "valence_edge": {"shift_eV": -0.007, "weight_kept_percent": 99, "on_the_dopant_percent": 0.1}, "gap_between_the_cell's_filled_and_empty_bands_at_the_k_points_run_eV": 3.12, "conduction_band_at_the_level_that_one_electron_for_each_dopant_would_reach": {"slope_over_the_undoped_band's": 0.99, "at_each_pair_of_k_points": [0.99, 0.98], "with_only_the_seven_nearest_put_down_to_the_array": 0.99, "with_the_array's_own_slowing": 0.98, "weight_kept_percent": 98, "on_the_dopant_percent": 1.4, "mostly_in_its_shell": "s", "on_the_replaced_atom_when_undoped_percent": 4.3}, "scattering_potential_for_electrons_eV_ang3": 21.0}, "r²SCAN, a meta-GGA": {"k_mesh": "6×6×6, shifted off Γ", "spin": "It was run without spin.", "outcome": "It gives no free carriers.", "undoped_gap_eV": 1.748, "gap_change_eV": 0.137, "conduction_edge": {"shift_eV": 0.126, "weight_kept_percent": 99, "on_the_dopant_percent": 2.2}, "valence_edge": {"shift_eV": -0.012, "weight_kept_percent": 99, "on_the_dopant_percent": 0.1}, "gap_between_the_cell's_filled_and_empty_bands_at_the_k_points_run_eV": 1.885, "conduction_band_at_the_level_that_one_electron_for_each_dopant_would_reach": {"slope_over_the_undoped_band's": 0.98, "at_each_pair_of_k_points": [0.99, 0.98], "with_only_the_seven_nearest_put_down_to_the_array": 0.98, "with_the_array's_own_slowing": 0.97, "weight_kept_percent": 98, "on_the_dopant_percent": 1.3, "mostly_in_its_shell": "s", "on_the_replaced_atom_when_undoped_percent": 4.3}, "scattering_potential_for_electrons_eV_ang3": 23.0}, "TASK, a meta-GGA made for band gaps": {"k_mesh": "6×6×6, shifted off Γ", "spin": "It was run without spin.", "outcome": "It gives no free carriers.", "undoped_gap_eV": 2.669, "gap_change_eV": 0.162, "conduction_edge": {"shift_eV": 0.149, "weight_kept_percent": 99, "on_the_dopant_percent": 1.9}, "valence_edge": {"shift_eV": -0.013, "weight_kept_percent": 99, "on_the_dopant_percent": 0.1}, "gap_between_the_cell's_filled_and_empty_bands_at_the_k_points_run_eV": 2.831, "conduction_band_at_the_level_that_one_electron_for_each_dopant_would_reach": {"slope_over_the_undoped_band's": 0.98, "at_each_pair_of_k_points": [0.98, 0.98], "with_only_the_seven_nearest_put_down_to_the_array": 0.98, "with_the_array's_own_slowing": 0.96, "weight_kept_percent": 97, "on_the_dopant_percent": 1.1, "mostly_in_its_shell": "s", "on_the_replaced_atom_when_undoped_percent": 4.8}, "scattering_potential_for_electrons_eV_ang3": 28.0}, "LAK, a meta-GGA made for gaps and bonding": {"k_mesh": "6×6×6, shifted off Γ", "spin": "It was run without spin.", "outcome": "It gives no free carriers.", "undoped_gap_eV": 1.981, "gap_change_eV": 0.132, "conduction_edge": {"shift_eV": 0.121, "weight_kept_percent": 99, "on_the_dopant_percent": 2.4}, "valence_edge": {"shift_eV": -0.011, "weight_kept_percent": 99, "on_the_dopant_percent": 0.1}, "gap_between_the_cell's_filled_and_empty_bands_at_the_k_points_run_eV": 2.113, "conduction_band_at_the_level_that_one_electron_for_each_dopant_would_reach": {"slope_over_the_undoped_band's": 0.98, "at_each_pair_of_k_points": [0.99, 0.98], "with_only_the_seven_nearest_put_down_to_the_array": 0.98, "with_the_array's_own_slowing": 0.97, "weight_kept_percent": 98, "on_the_dopant_percent": 1.4, "mostly_in_its_shell": "s", "on_the_replaced_atom_when_undoped_percent": 4.5}, "scattering_potential_for_electrons_eV_ang3": 23.0}, "agreement": "The methods agree on the number of free carriers. At the undoped lattice the gap widens in HSE06, r²SCAN, TASK and LAK."}, "run_times": ["PBEsol relaxation of a doped cell in VASP, 6 runs (63 atoms): 248 to 612 s each on 8 vCPUs (AMD EPYC).", "r²SCAN relaxation of a doped cell in VASP, 3 runs (63 atoms): 1,440 to 2,612 s each on 32 vCPUs (AMD EPYC).", "r²SCAN relaxation of a doped cell in VASP (28 atoms): 654 s on 8 vCPUs (Intel Xeon).", "r²SCAN stress of the doped cell in VASP (28 atoms): 817 s on 16 vCPUs (AMD EPYC).", "r²SCAN stress of the undoped cell in VASP (28 atoms): 1,023 s on 16 vCPUs (AMD EPYC).", "r²SCAN bands of the doped cell in VASP (28 atoms): 586 s on 16 vCPUs (AMD EPYC).", "r²SCAN bands of the undoped cell in VASP (28 atoms): 681 s on 16 vCPUs (AMD EPYC).", "TASK bands of the doped cell in VASP (28 atoms): 690 s on 16 vCPUs (AMD EPYC).", "TASK bands of the undoped cell in VASP (28 atoms): 800 s on 16 vCPUs (Intel Xeon).", "LAK bands of the doped cell in VASP (28 atoms): 472 s on 16 vCPUs (AMD EPYC).", "LAK bands of the undoped cell in VASP (28 atoms): 643 s on 16 vCPUs (AMD EPYC).", "HSE06 bands of the doped cell in VASP (28 atoms): 1,893 s on 32 vCPUs (AMD EPYC).", "HSE06 bands of the undoped cell in VASP (28 atoms): 2,366 s on 32 vCPUs (AMD EPYC)."]}